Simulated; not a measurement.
{"formula": "YCu2ZnGa", "space_group": "Imm2", "property": "Bader charges", "method": {"name": "r²SCAN, with Bader's analysis of the density", "program": "our DFT code", "known_error": "In our tests on over 100 crystals, our DFT code's and VASP's mean charges of an element differed by 0.01 e in the median, and by about 0.3 e at most, in perchlorates, where our DFT code's match a calculation with all the electrons."}, "notes": ["Sites are numbered by element in the order of the structure's list, and are given only where an element's atoms differ by 0.05 e or more.", "A Bader charge is not an oxidation state: in a salt it's usually smaller, and in an alloy it also counts how the atoms share the space.", "Our own script averages the atoms' charges, and gives any maximum of the density on a bond between two like atoms of a non-metal or metalloid to those atoms.", "Electrons between the atoms, as in an electride, count as an atom's unless the density has a maximum there."], "structure": {"cell": {"a": 4.108, "b": 3.967, "c": 10.31}, "sites": [["Y", "2a", 0, 0, 0], ["Cu", "2a", 0, 0, 0.3894], ["Cu", "2b", 0, 0.5, 0.7569], ["Zn", "2b", 0, 0.5, 0.2559], ["Ga", "2a", 0, 0, 0.6185]], "relaxed_in": "r²SCAN", "starting_structure": "a calculated one from the Alexandria database"}, "values": {"mean_charges_e": {"Y": 1.74, "Cu": -0.54, "Zn": -0.15, "Ga": -0.51}, "charges_of_unlike_sites_e": {"Cu1": -0.66, "Cu2": -0.42}, "mean_basin_volumes_Å3": {"Y": 15.9, "Cu": 16.6, "Zn": 16.0, "Ga": 18.9}}, "ground_state": {"method": "r²SCAN", "program": "our DFT code", "energy_above_hull_meV_per_atom": 84, "magnetic_order": "none"}, "run_times": {"this_property": ["Our DFT code, r²SCAN single point with Bader charges (5 atoms, 1,125 k-points): 40 s on 4 vCPUs (AMD EPYC)."]}}